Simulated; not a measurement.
{"reaction": "SnMe3(dmae) → SnMe3 + dmae", "what": "Loss of dmae from (2-dimethylaminoethoxo)trimethyltin as a radical, in the gas", "ligands": {"Me": "methyl", "dmae": "2-dimethylaminoethoxo"}, "about": "Each species is calculated as one uncharged molecule in vacuum, in its lowest form found, whatever its form in a real solid, liquid or vapour. Molecules are chosen to fill series, and some have never been made.", "series": ["Loss of dmae from MMe3(dmae) as a radical, in the gas", "Loss of X from SnMe3X as a radical, in the gas"], "method": {"program": "The DFT code, in Gaussian basis sets, with all electrons and scalar relativity (X2C).", "structures": "Shapes, conformers and spins were searched with the learned potential OrbMol-v2. The lowest few of each spin were then relaxed in PBE0-D3(BJ), which also gave the harmonic vibrations. That used x2c-TZVPPall on C and H, and the energies' basis on other atoms.", "energies": "Single points on those structures, each with a search for lower electronic states, in x2c-TZVPPall (quadruple zeta from K on) with added diffuse functions, and with no counterpoise correction. Open shells are unrestricted, and so is a singlet where that lowers it. Each species has the spin that is lowest in ωB97M-V, which is the main method. ωB97M(2) is a double hybrid.", "CCSD(T)": "On restricted Hartree–Fock orbitals, in x2c-TZVPPall, plus MP2's change on going to x2c-QZVPPall with added diffuse functions. Hf to Hg instead have cc-pwCVTZ-PP and cc-pwCVQZ-PP, with core potentials. The valence is correlated, with any shells just under it, and the rest is frozen. It isn't extrapolated to a complete basis.", "thermal_terms": "An ideal gas at 1 bar, of rigid rotors with PBE0-D3(BJ)'s unscaled harmonic vibrations. The entropy of modes under about 100 cm⁻¹ is damped by Grimme's formula. Only one conformer counts, so entropies and free energies of floppy molecules are rough. All the methods share these terms, and the spin–orbit shift.", "charges_and_bond_orders": "Intrinsic charges and spin populations come from the DFT code's own form of intrinsic atomic orbitals, and bond orders are Wiberg–Mayer indices in similar orbitals.", "spin_orbit_coupling": "Its shift is that of self-consistent two-component PBE0, in a triple-zeta basis with spin–orbit core potentials on heavy atoms. A light degenerate radical has its first-order lowering instead, and a free F, Cl or Br atom has its hydride's shift plus that lowering (an atom's from the DFT code's built-in PBE atom)."}, "check_against_measurements": "This reaction counts as unchecked, as the check had too few cases like it. On 36 measured main-group bond enthalpies (nearly all to H, halogens or alkyls, and none of them to Ga or In), ωB97M-V is off by a mean of 10 kJ/mol (3.1%), and passes the marks that were set beforehand.", "check_of_the_search": "Of 139 random reactions that were searched again, with 2.5 times the effort and other random starts, 0 of 263 species and 2 of 32 saddles came out over 4 kJ/mol lower. The largest fall in a barrier was 41 kJ/mol (13%). The reaction enthalpies moved by a mean of 0.1 kJ/mol (0.04%). That leaves out 1 whose repeat hadn't ended.", "products_less_reactants": {"enthalpy_at_298_K_kJ_per_mol": {"ωB97M-V": 353.4, "PBE0-D3(BJ)": 324.1, "r²SCAN-D4": 306.7, "ωB97M(2)": 360.6, "CCSD(T)": 367.4}, "agreement": "The 5 values agree on its sign. They span 61 kJ/mol, or 17% of ωB97M-V's.", "its_parts_kJ_per_mol": {"ωB97M-V electronic energy": 366.3, "spin–orbit shift": -0.4, "PBE0-D3(BJ) zero-point energy": -14.0, "heating to 298 K": 1.5}, "PBE0-D3(BJ)_entropy_at_298_K_J_per_mol_K": 200, "ωB97M-V_Gibbs_energy_at_1_bar_kJ_per_mol": {"298 K": 294, "500 K": 252, "700 K": 211}, "D3(BJ)_dispersion's_part_of_PBE0's_value_kJ_per_mol": 21.2}, "the_broken_bond_in_PBE0-D3(BJ)": {"ligand": "dmae", "binds": "by 1 of its 2 possible donor atoms", "distances_Å": {"Sn–O": 1.993, "Sn–N": 3.118}, "sum_of_those_bonds'_orders": 0.74, "relaxed_force_constant_N_per_m": 274, "ligand's_intrinsic_charge_e": -0.47, "ligand's_Bader_charge_e": -0.66, "electronic_energy_to_part_the_unrelaxed_fragments_kJ_per_mol": 369, "their_relaxation_afterwards_kJ_per_mol": {"the rest": -7, "the ligand": -25}}, "ceilings_on_the_rate": {"method": "A rough ceiling, as no path was searched: the equilibrium constant, times the rate at which the two products would rejoin if every collision of hard spheres 5 Å across did so, and at most kT/h. A barrier to rejoining, a change of spin or the need to line up makes the real rate lower, perhaps by powers of ten. It's the forward rate alone, in the high-pressure limit, so a small molecule at a reactor's pressure can be far slower, and a surface far faster. The rates aren't checked against measurements, and an error of 10 kJ/mol changes one 8-fold at 300 °C. The methods share their entropies, whose error can be tenfold too, and isn't in the spread.", "200 °C": {"log10_of_the_rate_per_s": {"ωB97M-V": -18.7, "PBE0-D3(BJ)": -15.5, "r²SCAN-D4": -13.6, "ωB97M(2)": -19.5, "CCSD(T)": -20.3}, "spread_across_methods_in_powers_of_ten": 6.7, "in_ωB97M-V": {"set_by": "the products' parting", "ΔH_kJ_per_mol": 352, "log10_of_the_prefactor_of_exp(−ΔH/RT)_per_s": 20.1}}, "300 °C": {"log10_of_the_rate_per_s": {"ωB97M-V": -11.9, "PBE0-D3(BJ)": -9.3, "r²SCAN-D4": -7.7, "ωB97M(2)": -12.6, "CCSD(T)": -13.2}, "spread_across_methods_in_powers_of_ten": 5.5, "in_ωB97M-V": {"set_by": "the products' parting", "ΔH_kJ_per_mol": 351, "log10_of_the_prefactor_of_exp(−ΔH/RT)_per_s": 20.1}}, "400 °C": {"log10_of_the_rate_per_s": {"ωB97M-V": -7.2, "PBE0-D3(BJ)": -4.9, "r²SCAN-D4": -3.6, "ωB97M(2)": -7.7, "CCSD(T)": -8.3}, "spread_across_methods_in_powers_of_ten": 4.7, "in_ωB97M-V": {"set_by": "the products' parting", "ΔH_kJ_per_mol": 350, "log10_of_the_prefactor_of_exp(−ΔH/RT)_per_s": 20.0}}}, "species": [{"species": "SnMe3(dmae)", "name": "(2-dimethylaminoethoxo)trimethyltin", "formula": "C7H19NOSn", "spin": "singlet", "starts_relaxed": {"by the learned potential": 40, "by DFT, until clearly higher": 3}, "in_PBE0-D3(BJ)": {"bonds_to_the_centre": [{"ligand": "Me", "count": 3, "distances_Å": {"Sn–C": 2.142}, "bond_order": 0.85, "relaxed_force_constant_N_per_m": 212, "ligand's_intrinsic_charge_e": -0.29}, {"ligand": "dmae", "count": 1, "binds": "by 1 of its 2 possible donor atoms", "distances_Å": {"Sn–O": 1.993, "Sn–N": 3.118}, "sum_of_those_bonds'_orders": 0.74, "relaxed_force_constant_N_per_m": 274, "ligand's_intrinsic_charge_e": -0.47}], "angles_degrees": {"C–Sn–C": [108, 110, 117], "C–Sn–O": [97, 112]}, "centre's_charge_e": {"intrinsic": 1.36, "Bader": 1.83}, "dipole_moment_D": 2.39, "highest_filled_level_eV": -6.43, "orbital_gap_eV": 6.06, "zero_point_energy_kJ_per_mol": 662.6, "entropy_at_298_K_J_per_mol_K": 529, "strongest_harmonic_infrared_bands_[cm⁻¹,km/mol]": [[536, 74], [775, 140], [1164, 156], [2956, 183], [2966, 128]], "atoms_Å": "Sn 0.000 0.000 0.000; C 1.603 -1.262 -0.651; H 2.191 -1.615 0.193; H 1.197 -2.117 -1.193; H 2.248 -0.698 -1.324; C -0.596 -0.181 2.049; H 0.218 -0.565 2.661; H -0.900 0.793 2.433; H -1.447 -0.859 2.115; C -1.693 -0.341 -1.271; H -2.510 0.322 -0.988; H -1.420 -0.135 -2.306; H -2.033 -1.374 -1.195; O 0.310 1.902 -0.510; C 1.005 2.833 0.253; C 2.427 2.408 0.563; N 2.476 1.242 1.430; C 3.750 0.563 1.329; C 2.214 1.593 2.809; H 0.474 3.067 1.189; H 1.051 3.772 -0.313; H 2.907 2.147 -0.384; H 2.990 3.253 0.997; H 4.588 1.193 1.671; H 3.939 0.273 0.296; H 3.738 -0.341 1.941; H 2.202 0.692 3.425; H 1.244 2.078 2.907; H 2.982 2.275 3.211"}}, {"species": "SnMe3", "name": "trimethyltin", "formula": "C3H9Sn", "spin": "doublet", "⟨S²⟩_in_ωB97M-V": 0.752, "starts_relaxed": {"by the learned potential": 16, "by DFT, until clearly higher": 1}, "in_PBE0-D3(BJ)": {"bonds_to_the_centre": [{"ligand": "Me", "count": 3, "distances_Å": {"Sn–C": 2.164}, "bond_order": 0.91, "relaxed_force_constant_N_per_m": 194, "ligand's_intrinsic_charge_e": -0.28}], "angles_degrees": {"C–Sn–C": [108]}, "centre's_charge_e": {"intrinsic": 0.84, "Bader": 1.14}, "centre's_intrinsic_spin_population": 0.81, "dipole_moment_D": 0.38, "highest_filled_level_eV": -5.3, "orbital_gap_eV": 2.93, "zero_point_energy_kJ_per_mol": 280.2, "entropy_at_298_K_J_per_mol_K": 373, "strongest_harmonic_infrared_bands_[cm⁻¹,km/mol]": [[513, 70], [776, 134], [3052, 39], [3145, 23], [3166, 16]], "atoms_Å": "Sn 0.000 0.000 0.000; C 1.465 -0.328 1.559; H 2.473 -0.183 1.174; H 1.284 0.391 2.361; H 1.377 -1.337 1.961; C -1.965 -0.223 0.880; H -2.063 0.494 1.698; H -2.096 -1.230 1.273; H -2.740 -0.026 0.140; C 0.196 2.050 -0.667; H -0.552 2.279 -1.426; H 0.046 2.709 0.191; H 1.188 2.225 -1.080"}}, {"species": "dmae", "name": "2-dimethylaminoethoxyl radical", "formula": "C4H10NO", "smiles": "CN(C)CC[O]", "spin": "doublet", "⟨S²⟩_in_ωB97M-V": 0.758}], "run_times": ["search over shapes, conformers and spins, with the learned potential OrbMol-v2, 3 runs (13 to 29 atoms): 52 to 419 s each on 4 vCPUs (AMD EPYC).", "PBE0-D3(BJ) relaxations and vibrations, in the DFT code (29 atoms): 360 s on 16 vCPUs (AMD EPYC).", "single points in four functionals, with PBE0's charges and bond orders, in the DFT code (29 atoms): 158 s on 16 vCPUs (AMD EPYC).", "PBE0-D3(BJ) relaxations and vibrations, in the DFT code, 2 runs (13 to 16 atoms): 90 to 248 s each on 4 vCPUs (AMD EPYC).", "single points in four functionals, with PBE0's charges and bond orders, in the DFT code, 2 runs (13 to 16 atoms): 102 to 119 s each on 4 vCPUs (AMD EPYC).", "PBE0 single points without and with spin–orbit coupling, in the DFT code (29 atoms): 30 s on 8 vCPUs (AMD EPYC).", "CCSD(T) in a triple-zeta basis, and MP2 in a quadruple-zeta one, in the DFT code (29 atoms): 50 s on one H200.", "PBE0 single points without and with spin–orbit coupling, in the DFT code, 2 runs (13 to 16 atoms): 35 to 62 s each on 4 vCPUs (AMD EPYC).", "CCSD(T) in a triple-zeta basis, and MP2 in a quadruple-zeta one, in the DFT code, 2 runs (13 to 16 atoms): 183 to 837 s each on 16 vCPUs (AMD EPYC).", "PBE0-D3(BJ) single points of the two unrelaxed fragments, in the DFT code (16 atoms): 17 s on 8 vCPUs (AMD EPYC)."]}